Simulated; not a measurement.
{"formula": "YPtGa6", "space_group": "P4/mmm", "property": "electric field gradients and quadrupole couplings", "method": {"name": "r²SCAN", "program": "dft", "known_error": "These runs use's own PAW data, which differ from the ground state's."}, "notes": ["The gradients are for atoms at rest. Vzz is the tensor's principal value of largest size. A coupling is the size of eQVzz/h, for the isotope's tabulated quadrupole moment Q (Stone, IAEA, INDC(NDS)-0833, 2021). A site's number counts its element's sites in the structure's order.", "Spin–orbit coupling is left out, which can move the gradients at and beside Pt. In our tests it moved some heavy elements' by next to nothing, and Bi's in Bi₂Se₃ by over half.", "We haven't compared a gradient at Pt with measurement, so the known error doesn't cover it."], "caution": "Some of these results are doubtful; see the notes after them.", "values": {"sites": {"Y": {"Vzz_1e21_V_per_m2": 4.07, "asymmetry": 0.0}, "Pt": {"Vzz_1e21_V_per_m2": 9.27, "asymmetry": 0.0, "Vzz_axis": "along c"}, "Ga1": {"Vzz_1e21_V_per_m2": -2.96, "asymmetry": 0.0, "isotope": "69Ga", "quadrupole_coupling_size_MHz": 12.2, "highest_NQR_line_MHz": 6.11}, "Ga2": {"Vzz_1e21_V_per_m2": 6.52, "asymmetry": 0.29, "isotope": "69Ga", "quadrupole_coupling_size_MHz": 27.0, "highest_NQR_line_MHz": 13.7}}}, "structure": {"cell": {"a": 4.263, "c": 8.088}, "sites": [["Y", "1a", 0, 0, 0], ["Pt", "1b", 0, 0, 0.5], ["Ga", "2h", 0.5, 0.5, 0.1471], ["Ga", "4i", 0, 0.5, 0.3259]], "relaxed_in": "r²SCAN", "starting_structure": "a calculated one from the Alexandria database"}, "ground_state": {"method": "r²SCAN", "program": "dft", "energy_above_hull_meV_per_atom": 15, "magnetic_order": "none"}, "notes_on_the_results": {"notes": ["By Löwdin's projections in the DFT code, Pt's d orbitals hold 8.98 electrons, and dxy + dx²−y² − (dxz + dyz)/2 − dz² is −0.03, with z along the axis of Vzz. These counts move charge from anions to cations, so they compare only between sites with like neighbours, and to about 0.03 electron. A positive imbalance makes Vzz more positive, but uneven p orbitals, which aren't counted, often outweigh it.", "The gradient at Pt is what is left of large parts that cancel.", "At Y, Ga1 and Ga2, a coarser mesh of k-points may change the gradient by up to a quarter, or by 0.04 × 10²¹ V/m² where it is small."]}, "run_times": {"this_property": ["r²SCAN single point with electric field gradients (8 atoms, 2,700 k-points): 32 s on 4 vCPUs (Intel Xeon).", "r²SCAN single point with electric field gradients on a coarser k-mesh as a check (8 atoms, 1,280 k-points): 37 s on 4 vCPUs (Intel Xeon).", "r²SCAN single point (8 atoms, 576 k-points): 24 s on 4 vCPUs (AMD EPYC).", "Together these used 6.2 vCPU-minutes."]}}